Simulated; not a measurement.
{"formula": "Ta2Nb10RuAu3", "space_group": "Pmmm", "property": "plasma frequency and Fermi velocity", "method": {"name": "r²SCAN", "program": "The DFT code and BoltzTraP2 26.3.1", "known_error": "In our tests on 28 metals, its plasma frequencies missed the measured ones by 13% in the median and were mostly too high, most of all in the magnets Fe and FeSn, at 1.7 and 2.6 times the measured."}, "notes": ["BoltzTraP2 interpolated the bands from 16575 irreducible k-points. The sums over the Fermi surface are at 300 K, without spin–orbit coupling. The plasma frequency is Drude's, unscreened. All electrons are taken to have one mean free path λ, which isn't calculated. Correlations that make electrons heavier are left out."], "values": {"plasma_frequency_eV": 2.5, "rms_fermi_velocity_1e5_m_per_s": 1.86, "resistivity_times_mean_free_path_1e-16_ohm_m2": 17.1, "lowest_plasma_frequency_eV": 2.4, "highest_plasma_frequency_eV": 2.57, "resistivity_times_mean_free_path_along_best_axis_1e-16_ohm_m2": 16.2, "resistivity_times_mean_free_path_along_worst_axis_1e-16_ohm_m2": 18.5}, "structure": {"cell": {"a": 5.181, "b": 5.191, "c": 10.444}, "sites": [["Ta", "2q", 0, 0, 0.1237], ["Nb", "2k", 0.255, 0.5, 0], ["Nb", "2l", 0.249, 0.5, 0.5], ["Nb", "2q", 0, 0, 0.3759], ["Nb", "4v", 0.5, 0.245, 0.2448], ["Ru", "1b", 0.5, 0, 0], ["Au", "1d", 0.5, 0, 0.5], ["Au", "2r", 0, 0.5, 0.2491]], "relaxed_in": "r²SCAN", "starting_structure": "a calculated one, made by putting other elements into a structure from the Materials Project or the Crystallography Open Database and relaxing it with the learned potential PET-OMat"}, "ground_state": {"method": "r²SCAN", "program": "dft", "energy_above_hull_meV_per_atom": 17, "magnetic_order": "none"}, "notes_on_the_results": {"notes": ["The plasma frequency is 2.57 eV along a, 2.50 along c and 2.40 along b, with a root mean square of 2.50. On their own k-mesh, these sums have 1.20 states per eV and atom at the Fermi level.", "The resistivity times λ is 16.2 × 10⁻¹⁶ Ω m² along c, 16.7 along a and 18.5 along b, with a harmonic mean of 17.1."]}, "run_times": {"this_property": ["r²SCAN single point with band energies, 35 runs (16 atoms, 180 k-points): from 17 s (bands at 64 k-points) to 2.5 min (bands at 1,036 k-points) on 16 vCPUs (Intel Xeon), summing to 44 min.", "BoltzTraP2, band interpolation and Boltzmann transport, 5 runs (16 atoms): from 3 s (11 bands, 64 irreducible k-points) to 28 s (12 bands, 2,197 irreducible k-points) on 4 vCPUs (AMD EPYC), summing to 44 s.", "BoltzTraP2, band interpolation and Boltzmann transport, 2 runs (16 atoms, 12 bands): 1.9 min (6,084 irreducible k-points) and 20 min (16,575 irreducible k-points) on 32 vCPUs.", "Together these used 23 vCPU-hours."]}}